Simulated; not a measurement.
{"formula": "Cd4Te3Se", "space_group": "R3m", "property": "Seebeck coefficient against doping and temperature", "of": {"carriers": "holes"}, "method": {"name": "Boltzmann equation at a constant relaxation time, on r²SCAN's bands with spin–orbit coupling and without rVV10", "program": "The DFT code and BoltzTraP2 26.3.1", "known_error": "In our tests on 18 doped crystals with gaps under 1 eV in r²SCAN, it missed 76 measured coefficients by 24 μV/K in the median, and nine in ten by under 100. Our checks add no k-points between the lines that a note describes, so a value can occasionally be off by several times what they show, above all where many bands cross near an edge, as in a supercell."}, "notes": ["Each mass is that of one parabolic band with as many holes and the same conductivity or Seebeck coefficient. Those are of the holes alone, and count the undoped crystal's own among them.", "The values without an axis are for grains of all orientations side by side.", "While one sign of carrier conducts, the coefficient depends on how the relaxation time changes with energy, and not on its length. The second set of values has scattering in proportion to the density of states, which in doped crystals missed measurements by more, nearly always falling short, and sometimes had the wrong sign.", "Doping only moves the Fermi level in the static crystal's bands, which is crude at 10²¹ per cm³. Phonon drag and polarons are left out, and whether the crystal can be so doped or so heated isn't calculated.", "The remaining notes are on the crystal's structure and ground state.", "Without spin–orbit coupling, a narrow gap in r²SCAN+rVV10 of a compound of Sb, Te, Hg or Tl can be too wide as well as too narrow.", "With spin–orbit coupling a gap in r²SCAN+rVV10 is usually too narrow, so it needn't be nearer the real one than the gap without."], "caution": "Some of these results are doubtful; see the notes after them.", "values": {"net_doping_per_cm3": [1e+18, 1e+19, 1e+20, 1e+21], "seebeck_coefficient_microvolt_per_K": {"300 K": [385, 198, 66, 33], "600 K": [485, 300, 140, 63], "900 K": [91, 365, 203, 93]}, "seebeck_coefficient_with_scattering_by_density_of_states_microvolt_per_K": {"300 K": [317, 136, 20, 15], "600 K": [342, 225, 66, 23], "900 K": [-336, 178, 111, 32]}, "seebeck_coefficient_by_axis_microvolt_per_K": {"a": {"300 K": [385, 198, 62, 32], "600 K": [483, 295, 133, 62], "900 K": [169, 361, 195, 91]}, "c": {"300 K": [378, 201, 181, 39], "600 K": [529, 407, 240, 71], "900 K": [-255, 414, 277, 103]}}, "conductivity_over_relaxation_time_1e18_per_ohm_m_s": {"300 K": [0.074, 0.67, 4.2, 27], "600 K": [0.051, 0.49, 3.8, 26], "900 K": [0.086, 0.4, 3.5, 26]}, "conductivity_over_relaxation_time_by_axis_1e18_per_ohm_m_s": {"a": {"300 K": [0.11, 0.98, 6.0, 35], "600 K": [0.073, 0.7, 5.4, 34], "900 K": [0.11, 0.56, 4.7, 33]}, "c": {"300 K": [0.006, 0.052, 0.48, 11], "600 K": [0.0065, 0.063, 0.78, 11], "900 K": [0.047, 0.086, 0.92, 11]}}, "undoped_seebeck_coefficient_microvolt_per_K": {"300 K": -548, "600 K": -328, "900 K": -238}, "undoped_seebeck_coefficient_with_scattering_by_density_of_states_microvolt_per_K": {"300 K": -939, "600 K": -486, "900 K": -329}, "undoped_seebeck_coefficient_by_axis_microvolt_per_K": {"a": {"300 K": -379, "600 K": -247, "900 K": -188}, "c": {"300 K": -999, "600 K": -534, "900 K": -365}}, "undoped_conductivity_over_relaxation_time_1e18_per_ohm_m_s": {"300 K": 1.6e-05, "600 K": 0.01, "900 K": 0.11}, "undoped_conductivity_over_relaxation_time_by_axis_1e18_per_ohm_m_s": {"a": {"300 K": 1.7e-05, "600 K": 0.011, "900 K": 0.12}, "c": {"300 K": 1.3e-05, "600 K": 0.0086, "900 K": 0.096}}, "undoped_carriers_of_each_sign_per_cm3": {"300 K": 46000000000000.0, "600 K": 3.7e+16, "900 K": 4.8e+17}, "fermi_level_below_the_valence_band_top_eV": {"300 K": [-0.05, 0.01, 0.13, 0.41], "600 K": [-0.17, -0.05, 0.1, 0.41], "900 K": [-0.31, -0.14, 0.06, 0.39]}, "conductivity_mass_in_electron_masses": {"300 K": [0.38, 0.42, 0.68, 1.0], "600 K": [0.56, 0.58, 0.74, 1.1], "900 K": [0.7, 0.72, 0.81, 1.1]}, "seebeck_mass_in_electron_masses": {"300 K": [0.43, 0.44, 0.49, 1.1], "600 K": [0.5, 0.51, 0.6, 1.1], "900 K": [0.61, 0.62, 0.71, 1.1]}, "highest_power_factor_over_relaxation_time_1e10_W_per_m_K2_s": {"300 K": 3.2, "600 K": 11, "900 K": 22}, "doping_at_that_power_factor_per_cm3": {"300 K": 7e+20, "600 K": 7e+20, "900 K": 1e+21}, "seebeck_coefficient_at_that_power_factor_microvolt_per_K": {"300 K": 40, "600 K": 73, "900 K": 93}, "with_a_coefficient_of_at_least_100_microvolt_per_K": {"highest_power_factor_over_relaxation_time_1e10_W_per_m_K2_s": {"300 K": 2.8, "600 K": 9.4, "900 K": 22}, "doping_at_that_power_factor_per_cm3": {"300 K": 2e+19, "600 K": 3e+20, "900 K": 8e+20}, "seebeck_coefficient_at_that_power_factor_microvolt_per_K": {"300 K": 162, "600 K": 101, "900 K": 100}}, "gap_of_these_bands_eV": 0.56}, "structure": {"cell": {"a": 4.536, "c": 44.43}, "sites": [["Cd", "3a", 0, 0, 0], ["Cd", "3a", 0, 0, 0.2473], ["Cd", "3a", 0, 0, 0.4948], ["Cd", "3a", 0, 0, 0.7424], ["Te", "3a", 0, 0, 0.184], ["Te", "3a", 0, 0, 0.4315], ["Te", "3a", 0, 0, 0.9364], ["Se", "3a", 0, 0, 0.6829]], "relaxed_in": "r²SCAN+rVV10", "starting_structure": "a calculated one from the Alexandria database"}, "ground_state": {"method": "r²SCAN+rVV10", "program": "dft", "energy_above_hull_meV_per_atom": 14, "magnetic_order": "none"}, "notes_on_the_results": {"notes": ["The undoped crystal's own electrons and holes change the coefficient by 10 μV/K or more up to 10¹⁹ per cm³ at 900 K, and the second set's often at heavier doping and lower temperature too. Those values hang on the gap, and on giving electrons and holes the same relaxation time. r²SCAN usually makes a gap too narrow. HSE06 gives these bands a gap of 0.91 eV.", "The bands have a gap of 0.56 eV, against a gap of 0.82 eV without spin–orbit coupling.", "The sums count the calculated bands' states within 1.2 eV of the band edges, with BoltzTraP2's limit on the Fermi function's argument (fd._FD_XMAX) set to 60. For the second set, our script finds the mean squared velocity at each energy in bins of 0.005 meV, on up to eight randomly shifted k-meshes.", "BoltzTraP2 interpolated the bands from 261 k-points that symmetry leaves distinct, and misses further points near the edges by about 1 meV. The crystal's lattice planes lie up to 14.8 Å apart, so each k-point near a band edge was put on a line of 16 across the zone, at right angles to those planes. As a check, the sums were repeated with lines of half as many, and with a Fourier series that is smoother from one line to the next, each time with other random shifts. That changes the given tables of Seebeck coefficients and conductivities by 5% or less, with a coefficient's size taken as at least 86 μV/K and at most 500.", "The undoped values hang on the gap, and the coefficient above all on the assumption that electrons and holes have the same relaxation time. At 300 and 600 K they hold only for a perfect crystal, since a real one's defects can outnumber so few carriers.", "The highest power factor is sought among the dopings of 10¹⁷ to 10²¹ per cm³ that give the coefficient the carriers' own sign, and leave the Fermi level within 0.5 eV of the gap. At 900 K it is still rising at one of those limits. At 300, 600 and 900 K its coefficient is under 100 μV/K in size, so the carriers' own conduction of heat would leave a poor thermoelectric.", "The remaining notes are on the crystal's structure and ground state.", "Another structure of this formula, one from the Materials Project in space group Pmm2, lies 6 meV per atom below the crystal."]}, "run_times": {"this_property": ["r²SCAN single point, 2 runs (8 atoms): 11 s (49 k-points) and 16 s (128 k-points) on 4 vCPUs (AMD EPYC).", "r²SCAN single point with band energies, 2 runs (8 atoms, 100 k-points): 12 s (bands at 3 k-points) and 24 s (bands at 59 k-points) on 4 vCPUs (AMD EPYC).", "r²SCAN+SOC single point with band energies, 5 runs (8 atoms, 100 k-points): from 23 s (bands at 20 k-points) to 2.7 min (bands at 193 k-points) on 16 vCPUs, summing to 4.3 min.", "BoltzTraP2, band interpolation and Boltzmann transport, 3 runs (8 atoms, 16 bands): from 15 s to 26 s (both of those: 261 irreducible k-points) on 4 vCPUs (AMD EPYC), summing to 62 s.", "Together these used 78 vCPU-minutes."]}}